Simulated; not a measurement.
{"material": "amorphous Ge₁₇Te₈₃", "nominal_atomic_percent": {"Ge": 17.0, "Te": 83.0}, "how_its_cells_were_made": "A learned potential (a NEP) cooled 6 melts of about 100 atoms (starting temperature 1200 K) at 0.7 K/ps, under 0.3 GPa, and another, PET-MAD, annealed them. VASP, in r²SCAN+rVV10 without spin, then relaxed each glass's atoms and volume at 0 K. The melts were cooled under a load, which was chosen to bring six trial glasses near their measured densities. So fast a quench leaves more disorder than a real glass has, and the composition may really crystallise or unmix.", "cells": 6, "density": {"method": "The volume that VASP's r²SCAN+rVV10 gave after the learned potential's quench.", "known_error": "It was about 4% under the measured density in 32 chalcogenide glasses and films.", "g_per_cm3": 5.49}, "thermal_conductivity": {"method": "Calculated by the harmonic theory of Allen and Feldman, in r²SCAN+rVV10 without spin, by our plane-wave PAW DFT code. That relaxed each cell's atoms again at its volume, to 0.003 eV/Å, and found its force constants by perturbation theory, at 300 eV and Γ. They were interpolated to 4×4×4 wavevectors, with the long-ranged forces of the Born charges. Those forces are left out in cells 1, 2, 3, 4 and 5, and the levels there are smeared by 0.05 eV. A mode's diffusivity sums its couplings to the others by the heat flux, and we gave that sum's delta function a Gaussian's standard deviation of 0.26 meV, which is four spacings of the lower half of the modes. The modes have Bose–Einstein statistics, and the structure is frozen at every temperature. Anharmonicity, the long free paths of sound waves, any electrons' heat and a film's interfaces are left out.", "known_error": "It usually reads low, and it failed its check on changes. For about 35 chalcogenide glasses and films at room temperature, it gave a median of about 0.75 of the measured value, and 0.6 to 1.15 for eight in ten. Most bulk selenides read about 0.7, as did Ge₂Sb₂Te₅, the best-measured film, while one laboratory's films and two Te-rich glasses mostly read high. It followed the changes among bulk Ge–Ga–Se glasses, but among like tellurides it did worse than assuming none. Other temperatures are unchecked, and many such glasses soften or crystallise below 600 K.", "numerical_tests": "In tests on about ten chalcogenide cells, another k-point moved the value at 300 K by up to 4%, and the recommended 500 eV by about 1% at most. Leaving out the Born charges' forces lowered it by 2 to 6%. VASP's force constants, with our own sum, gave 7% more in one cell. Twice the atoms moved GeSe₂'s by −1 ± 3%.", "cautions": ["Some of these results are doubtful; see the notes after them."], "at_300_k_w_per_m_k": 0.127, "its_standard_error_over_the_cells": 0.002, "by_cell_at_300_k_w_per_m_k": {"1": 0.122, "2": 0.133, "3": 0.128, "4": 0.123, "5": 0.126, "6": 0.132}, "thermal_diffusivity_at_300_k_mm2_per_s": 0.113, "by_temperature_w_per_m_k": {"100 K": 0.121, "150 K": 0.125, "200 K": 0.126, "250 K": 0.127, "300 K": 0.127, "400 K": 0.128, "500 K": 0.128, "600 K": 0.128}, "notes_on_the_results": {"cautions": ["In cell 3, some interpolated modes away from Γ are imaginary, and are left out.", "Cell 1: Its response to a field was very uneven, or off by over 10% by the program's estimate, so it was run again without the field."]}}, "minimum_thermal_conductivity": {"method": "Cahill and Pohl's formula, for comparison, with the speeds of sound from Voigt's averages of VASP's r²SCAN+rVV10 elastic constants. For those a learned potential proposed how the ions follow a strain.", "known_error": "It reads high. For about 35 chalcogenides, the value at 300 K was a median 1.3 times the measured one, and 1.1 to 2.1 for eight in ten. Such cells' Young's moduli average about 14% under the measured ones, so the speeds are probably a little low.", "longitudinal_and_transverse_speeds_km_per_s": [2.14, 1.16], "at_300_k_w_per_m_k": 0.23, "at_high_temperature_w_per_m_k": 0.23}, "thermodynamics": {"method": "Our harmonic sums over the same r²SCAN+rVV10 modes of our DFT code, at constant volume.", "known_error": "They weren't checked against measurements. They leave out anharmonicity, expansion, the glass transition and the configurational entropy.", "heat_capacity_j_per_g_k": {"100 K": 0.174, "150 K": 0.192, "200 K": 0.2, "250 K": 0.204, "300 K": 0.206, "400 K": 0.208, "500 K": 0.209, "600 K": 0.21}, "vibrational_entropy_at_300_k_j_per_k_and_mole_of_atoms": 49.7, "zero_point_energy_mev_per_atom": 18.2}, "vibrations": {"method": "Our sums over the same harmonic r²SCAN+rVV10 modes and Allen–Feldman diffusivities of our DFT code, with the cells pooled. A participation ratio is 1 where all atoms share a mode's energy equally.", "known_error": "They weren't checked against measurements. In four cells of various glasses, VASP's wavenumbers agreed within about 5 cm⁻¹ (root mean square). So small a cell describes the lowest band poorly, and overstates a localised mode's participation ratio.", "columns": ["per cent of the modes", "their mean diffusivity in mm²/s", "per cent of the conductivity at 300 K", "their mean participation ratio at Γ", "per cent of the infrared intensity at Γ, by the Born charges of cell 6"], "by_wavenumber_per_cm": {"0 to 20": [3.9, 0.422, 15.0, 0.43, 1.3], "20 to 40": [13.3, 0.246, 29.8, 0.48, 5.7], "40 to 60": [16.8, 0.167, 25.4, 0.47, 12.9], "60 to 80": [16.8, 0.115, 17.5, 0.43, 13.0], "80 to 100": [10.0, 0.069, 6.2, 0.28, 13.3], "100 to 120": [5.0, 0.03, 1.4, 0.13, 11.5], "120 to 140": [7.6, 0.03, 2.0, 0.14, 13.0], "140 to 160": [7.7, 0.022, 1.5, 0.14, 7.1], "160 to 180": [6.7, 0.012, 0.7, 0.09, 4.2], "180 to 200": [3.4, 0.005, 0.1, 0.04, 4.2], "200 to 220": [4.5, 0.005, 0.2, 0.05, 8.1], "220 to 240": [3.8, 0.006, 0.2, 0.04, 4.8], "240 to 260": [0.5, 0.001, 0.0, 0.03, 0.9], "260 to 280": [0.1, 0.0, 0.0, 0.02, 0.0]}}, "run_times": ["r²SCAN+rVV10 relaxation, perturbation theory with a field and Allen–Feldman sums in our DFT code, 2 runs (100 atoms): 3,204 to 3,794 s each on 16 vCPUs (AMD EPYC).", "r²SCAN+rVV10 relaxation, perturbation theory and Allen–Feldman sums in our DFT code, 5 runs (100 atoms): 3,012 to 3,418 s each on 16 vCPUs (AMD EPYC)."]}